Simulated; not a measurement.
{"material": "amorphous Al₇₆Si₁₆Y₈ oxide", "family": "silicate glasses and oxynitrides", "design": {"base": "Al", "second": "Si", "second_percent": 16, "third": "Y", "third_percent": 8, "fourth": null, "fourth_percent": 0, "nitrogen": 0}, "nominal_atomic_percent": {"Al": 29.46, "O": 61.24, "Si": 6.2, "Y": 3.1}, "method": "One cell of this glass, which learned potentials quenched from the melt and DFT then relaxed. One cell's values scatter about the glass's. Springs kept the hot anions from pairing. So fast a quench leaves more disorder than a real glass has, and the composition may really crystallise or unmix. VASP then calculated the cells in r²SCAN+rVV10 at one k-point, without spin. A cell counts as relaxed if no force is over 0.15 eV/Å. A learned potential proposes how the ions follow a strain or a field, and directions in which it slides are pinned. That can leave one cell's modulus a fifth too high. The moduli are Voigt's averages, an upper bound. Neighbours are counted within 1.32 times the cation's usual distance to its three nearest anions, and their means are over the cations. The mean bond length averages each kind of bond's median. The formation energy is from the elements' crystals and molecules, whose runs had their own cutoff and k-meshes, with no correction. The electrons' responses are plain r²SCAN's. The spectrum is of independent electrons on a finer mesh, with the empty bands raised by HSE06's shift. Tauc's line is fitted where α is 30,000 to 200,000 per cm, and no gap is given where it ends well below the cells' lowest transitions. The index is at 633 nm, from ε∞ in a finite field, with that spectrum's dispersion.", "check_against_measurements": {"summary": "Against measurements on dense films and bulk glasses of oxides and oxynitrides, this method's mean error, and its root-mean-square error in a change, were: density 1% low and 5% (45 cases); Young's modulus 18% low and 21% (29 cases); index 1% high and 3% (34 cases); dielectric constant κ 3% low and 37% (76 cases); Tauc gap 13% low and 23% (31 cases, and 1 with no value). Over amorphous materials of all sorts, they were 1% high and 2% for 50 bond lengths, and 1% high and 13% for 53 coordination numbers. No formation energy or thermal conductivity was compared.", "properties": {"density": {"bar": "met", "least_change_taken_as_resolved": "12%"}, "Young's modulus": {"bar": "missed, with an error in a change of 21% (23% among films), against a bar of 11% and 64% for predicting no change", "least_change_taken_as_resolved": "26%"}, "refractive index": {"bar": "missed, with an error in a change of 4.1% among films, against a bar of 3.5% and 19% for predicting no change", "least_change_taken_as_resolved": "7%"}, "dielectric constant κ": {"bar": "missed, with an error in a change of 37% (45% among films), against a bar of 15% and 90% for predicting no change", "least_change_taken_as_resolved": "45%"}, "Tauc gap": {"bar": "missed, with an error in a change of 23%, against a bar of 9% and 39% for predicting no change", "least_change_taken_as_resolved": "26%"}, "mean bond length": {"bar": "missed, with an error in a change of 2.7% among films, against a bar of 2% and 22% for predicting no change", "least_change_taken_as_resolved": "4%"}, "mean coordination number": {"bar": "missed, with an error in a change of 13% (15% among films), against a bar of 10% and 69% for predicting no change", "least_change_taken_as_resolved": "17%"}}}, "atoms_in_the_cell": {"Al": 29, "O": 60, "Si": 6, "Y": 3}, "density_g_per_cm3": 3.321, "youngs_modulus_gpa": 140.671, "mean_coordination": 4.658, "mean_bond_length_angstrom": 1.841, "formation_energy_ev_per_atom": -3.235, "static_dielectric_constant": 8.41, "refractive_index": 1.688, "tauc_gap_ev": 6.225, "bulk_modulus_gpa": 102.151, "shear_modulus_gpa": 55.361, "electronic_dielectric_constant": 2.807, "hse06_gap_between_levels_at_gamma_ev": 5.619, "failures": [], "structure_from_the_learned_potential": {"cubic_cell_side_angstrom": 10.29, "positions_angstrom": {"Al": [[1.948, 1.584, 7.609], [2.11, 5.594, 0.357], [4.061, 6.257, 8.242], [7.925, 0.768, 2.848], [5.439, 9.424, 3.365], [0.64, 1.315, 2.848], [2.743, 2.711, 4.857], [8.681, 8.819, 4.389], [9.616, 6.32, 3.362], [2.452, 8.33, 8.548], [9.008, 10.162, 0.123], [7.418, 6.126, 5.64], [10.019, 7.068, 7.168], [3.17, 0.493, 9.893], [5.489, 2.34, 3.897], [9.58, 4.173, 1.498], [9.589, 7.121, 0.173], [4.793, 7.947, 5.95], [5.02, 5.096, 4.841], [0.839, 2.495, 0.07], [5.977, 9.996, 0.434], [3.584, 1.58, 2.058], [7.147, 9.384, 7.673], [9.296, 0.962, 8.134], [3.499, 6.749, 3.288], [4.505, 4.616, 1.652], [1.413, 8.566, 1.11], [8.099, 3.579, 4.151], [0.585, 9.479, 6.404]], "O": [[1.115, 2.855, 8.535], [0.827, 6.128, 4.182], [7.426, 7.608, 7.579], [5.725, 8.735, 1.728], [2.57, 9.093, 10.227], [4.362, 3.449, 4.748], [9.225, 4.483, 3.244], [3.609, 4.252, 0.039], [4.75, 0.754, 3.462], [9.951, 8.84, 0.644], [0.994, 6.895, 0.784], [5.934, 10.011, 8.939], [10.21, 2.453, 1.755], [8.52, 9.777, 8.795], [8.814, 2.707, 5.432], [7.176, 2.321, 3.26], [6.216, 2.032, 5.852], [9.455, 8.5, 5.955], [6.838, 4.613, 4.795], [8.366, 3.684, 0.289], [2.283, 1.628, 0.678], [7.208, 9.66, 3.764], [1.3, 10.014, 2.343], [4.233, 4.563, 7.798], [1.104, 5.886, 6.8], [4.651, 2.99, 2.301], [7.693, 7.436, 10.24], [2.793, 10.264, 8.175], [7.6, 0.323, 1.127], [8.324, 2.487, 7.86], [9.484, 0.542, 3.605], [10.038, 8.214, 3.36], [9.742, 6.418, 8.84], [5.766, 9.326, 6.38], [0.412, 0.787, 7.062], [5.667, 6.401, 5.94], [1.606, 9.413, 5.002], [9.992, 1.192, 9.798], [5.86, 3.135, 9.431], [5.42, 6.828, 9.168], [4.518, 8.173, 4.196], [2.654, 6.566, 9.221], [3.074, 5.668, 1.894], [7.37, 5.183, 8.774], [3.229, 5.889, 4.908], [8.034, 0.376, 6.638], [1.552, 3.827, 5.346], [0.738, 4.336, 0.368], [2.257, 1.929, 3.35], [7.99, 7.045, 4.123], [0.898, 8.384, 7.722], [5.114, 5.788, 3.133], [4.512, 0.624, 0.774], [2.955, 1.605, 6.168], [8.908, 5.748, 6.418], [2.325, 7.979, 2.772], [3.648, 7.722, 7.257], [9.031, 6.152, 1.629], [3.683, 2.078, 8.709], [6.159, 4.979, 0.923]], "Si": [[6.994, 6.795, 8.911], [4.304, 3.542, 9.045], [1.652, 5.425, 5.352], [1.247, 8.886, 3.562], [6.959, 4.175, 10.017], [7.762, 1.959, 6.373]], "Y": [[4.773, 0.812, 7.132], [6.839, 6.817, 1.97], [9.769, 4.372, 8.008]]}}, "structure_relaxed_by_dft": {"cubic_cell_side_angstrom": 10.288, "positions_angstrom": {"Al": [[1.948, 1.584, 7.611], [2.109, 5.59, 0.36], [4.05, 6.252, 8.234], [7.927, 0.769, 2.847], [5.437, 9.418, 3.367], [0.64, 1.308, 2.85], [2.741, 2.713, 4.859], [8.69, 8.828, 4.376], [9.619, 6.321, 3.352], [2.449, 8.326, 8.546], [9.006, 10.169, 0.123], [7.424, 6.128, 5.624], [10.003, 7.074, 7.17], [3.178, 0.491, 9.892], [5.49, 2.342, 3.895], [9.58, 4.172, 1.499], [9.59, 7.122, 0.173], [4.791, 7.939, 5.947], [5.021, 5.092, 4.841], [0.84, 2.495, 0.075], [5.972, 9.988, 0.431], [3.584, 1.577, 2.06], [7.137, 9.386, 7.673], [9.281, 0.972, 8.133], [3.502, 6.743, 3.284], [4.507, 4.612, 1.652], [1.413, 8.563, 1.112], [8.102, 3.578, 4.144], [0.586, 9.48, 6.413]], "O": [[1.121, 2.858, 8.537], [0.832, 6.122, 4.171], [7.437, 7.615, 7.581], [5.718, 8.732, 1.726], [2.571, 9.091, 10.222], [4.358, 3.45, 4.749], [9.23, 4.487, 3.244], [3.607, 4.25, 0.041], [4.749, 0.751, 3.471], [9.952, 8.844, 0.634], [0.993, 6.893, 0.792], [5.917, 10.008, 8.933], [10.206, 2.45, 1.764], [8.503, 9.79, 8.799], [8.82, 2.703, 5.421], [7.179, 2.316, 3.258], [6.21, 2.041, 5.836], [9.451, 8.507, 5.953], [6.841, 4.614, 4.781], [8.359, 3.668, 0.304], [2.283, 1.625, 0.682], [7.207, 9.655, 3.756], [1.303, 10.008, 2.347], [4.217, 4.556, 7.793], [1.106, 5.907, 6.793], [4.65, 2.987, 2.303], [7.688, 7.438, 10.246], [2.788, 10.256, 8.169], [7.595, 0.317, 1.13], [8.323, 2.505, 7.852], [9.484, 0.523, 3.611], [10.044, 8.205, 3.355], [9.734, 6.419, 8.841], [5.765, 9.319, 6.375], [0.407, 0.789, 7.068], [5.674, 6.398, 5.938], [1.614, 9.398, 5.016], [9.98, 1.206, 9.796], [5.858, 3.131, 9.425], [5.415, 6.826, 9.14], [4.521, 8.161, 4.193], [2.656, 6.566, 9.226], [3.075, 5.662, 1.895], [7.371, 5.18, 8.779], [3.233, 5.888, 4.909], [8.018, 0.39, 6.649], [1.55, 3.829, 5.357], [0.744, 4.331, 0.376], [2.253, 1.925, 3.354], [7.999, 7.047, 4.115], [0.889, 8.383, 7.73], [5.117, 5.78, 3.134], [4.514, 0.623, 0.782], [2.952, 1.606, 6.166], [8.905, 5.747, 6.417], [2.337, 7.978, 2.771], [3.636, 7.713, 7.246], [9.033, 6.145, 1.621], [3.678, 2.065, 8.715], [6.154, 4.985, 0.92]], "Si": [[6.996, 6.794, 8.908], [4.298, 3.534, 9.044], [1.655, 5.429, 5.351], [1.258, 8.877, 3.569], [6.958, 4.168, 10.02], [7.756, 1.971, 6.366]], "Y": [[4.77, 0.809, 7.12], [6.837, 6.82, 1.979], [9.782, 4.373, 7.987]]}}, "run_times": ["melt and quench on the learned potential PET-MAD-S 1.6 (with VASP's single points, to correct its pressure), 6 runs (98 to 101 atoms): 2,218 to 7,025 s each on 4 vCPUs (AMD EPYC, Intel Xeon).", "r²SCAN+rVV10 relaxation in VASP, 6 runs (98 to 101 atoms): 264 to 440 s each on 16 vCPUs (AMD EPYC, Intel Xeon).", "r²SCAN response to a field in VASP, 4 runs (98 atoms): 652 to 938 s each on 16 vCPUs (AMD EPYC, Intel Xeon).", "r²SCAN+rVV10 force constants in VASP, 4 runs (98 atoms): 330 to 690 s each on 16 vCPUs (AMD EPYC, Intel Xeon).", "r²SCAN+rVV10 elastic constants in VASP, 6 runs (98 to 101 atoms): 651 to 964 s each on 16 vCPUs (AMD EPYC, Intel Xeon).", "HSE06 levels in VASP, 4 runs (98 atoms): 141 to 178 s each on 16 vCPUs (AMD EPYC).", "r²SCAN optical spectrum in VASP, 4 runs (98 atoms): 259 to 585 s each on 16 vCPUs (AMD EPYC, Intel Xeon)."]}